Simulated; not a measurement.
{"formula": "Cu3O2F2", "space_group": "P2_1/c", "property": "band gap", "method": {"name": "HSE06, without phonons or spin–orbit coupling", "program": "dft", "known_error": "In our tests on nine magnetic oxides of copper, HSE06's gap was always wider than the measured one, by 1.4 eV on average."}, "notes": ["Whether the gap is direct is judged in the zone of the magnetic cell, which is twice as large as the crystal's primitive cell and folds its bands.", "Excitations within a partly filled d shell can absorb light far below this gap.", "The remaining notes are on the crystal's structure and ground state.", "r²SCAN can choose the wrong magnetic order, or give one to a crystal that really has none."], "structure": {"cell": {"a": 5.567, "b": 6.03, "c": 5.291, "beta": 116.07}, "sites": [["Cu", "2a", 0, 0, 0], ["Cu", "4e", 0.4653, 0.1182, 0.7529], ["O", "4e", 0.3202, 0.1274, 0.0269], ["F", "4e", 0.2277, 0.6192, 0.8754]], "relaxed_in": "r²SCAN", "starting_structure": "a calculated one from the Materials Project"}, "values": {"band_gap_eV": 3.63, "gap_type": "indirect", "least_direct_gap_eV": 3.7, "sizes_of_the_largest_moments_within_atomic_spheres_μB": {"Cu": 0.75}}, "ground_state": {"method": "r²SCAN", "program": "dft", "energy_above_hull_meV_per_atom": 43, "band_gap_eV": 1.15, "magnetic_order": "antiferromagnetic"}, "run_times": {"this_property": ["HSE06 single point with band energies (28 atoms, 24 k-points, bands at 7 k-points, spin-polarised): 1.7 min on 16 vCPUs (AMD EPYC)."]}}